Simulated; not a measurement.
{"formula": "YPd3S4", "space_group": "Pm-3n", "property": "plasma frequency and Fermi velocity", "method": {"name": "r²SCAN", "program": "The DFT code and BoltzTraP2 26.3.1", "known_error": "In our tests on 28 metals, its plasma frequencies missed the measured ones by 13% in the median and were mostly too high, most of all in the magnets Fe and FeSn, at 1.7 and 2.6 times the measured."}, "notes": ["BoltzTraP2 interpolated the bands from 40 irreducible k-points. The sums over the Fermi surface are at 300 K, without spin–orbit coupling. The plasma frequency is Drude's, unscreened. All electrons are taken to have one mean free path λ, which isn't calculated. Correlations that make electrons heavier are left out."], "values": {"plasma_frequency_eV": 2.39, "rms_fermi_velocity_1e5_m_per_s": 2.91, "resistivity_times_mean_free_path_1e-16_ohm_m2": 28.8}, "structure": {"cell": {"a": 6.672}, "sites": [["Y", "2a", 0, 0, 0], ["Pd", "6c", 0.25, 0, 0.5], ["S", "8e", 0.25, 0.25, 0.25]], "relaxed_in": "r²SCAN", "starting_structure": "a calculated one from the Materials Project"}, "ground_state": {"method": "r²SCAN", "program": "dft", "energy_above_hull_meV_per_atom": 4, "magnetic_order": "none"}, "run_times": {"this_property": ["r²SCAN single point with band energies (16 atoms, 256 k-points, bands at 19 k-points): 11 s on 4 vCPUs (Intel Xeon).", "r²SCAN single point with band energies, 2 runs (16 atoms, 256 k-points): 8 s (bands at 40 k-points) and 24 s (bands at 320 k-points) on 16 vCPUs (AMD EPYC).", "BoltzTraP2, band interpolation and Boltzmann transport, 2 runs (16 atoms, 6 bands): 3 s (19 irreducible k-points) and 3 s (40 irreducible k-points) on 4 vCPUs (Intel Xeon).", "Together these used 9.7 vCPU-minutes."]}}